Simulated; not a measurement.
{"defect": "a vacancy of O", "passivant": "F", "place": "0.1 Å into the amorphous InGaZn₄O₇ from interface 2, amorphous InGaZn₄O₇ over amorphous HfO₂", "stack": "amorphous HfO₂ on amorphous InGaZn₄O₇", "series": ["the passivants of one O vacancy (at O188, a vacancy of O) in a stack of amorphous HfO₂ on amorphous InGaZn₄O₇, by the passivant"], "model": "The clean cell has 263 atoms and is 11.0 × 11.0 Å in the plane. It repeats 14 Å of amorphous InGaZn₄O₇ and 12 Å of amorphous HfO₂, with no vacuum. The periodic stack has 14 Å of amorphous InGaZn₄O₇ and 12 Å of amorphous HfO₂, with two abrupt interfaces and no hydrogen. Both glasses were melted and quenched together, with walls to keep their cations from mixing, on the learned potential NEP89, and then annealed on the learned potential PET-MAD, while a restraint kept the layers from polarising along the normal. This one was chosen from 10 that r²SCAN relaxed, by their energies, gaps, built-in fields and odd coordinations. r²SCAN aged it by keeping whichever of 560 local disturbances lowered it, and relaxed its atoms and its period at a fixed area. It is one model of many possible local structures.", "method": "Plane-wave PAW DFT in our DFT code, with waves that fade out about a cutoff of 510 eV and end at 561, the one k-point (¼, ¼, ¼) and 0.01 eV of Gaussian smearing. The meta-GGA r²SCAN and the screened hybrid HSE06 each relaxed all the atoms, at a fixed lattice. The learned potential PET-MAD, which knows no charge, relaxed 42 starts of the bare defect and 44 with the passivant, and proposed their forms. Rough neutral single points, and then the relaxed states' orbitals, suggested which charges could be stable with the Fermi level between about -0.2 and 4.1 eV on HSE06's scale below. No charge past ±4 was tried, nor past ±2 in a cell that differs from the clean one only by an O atom or an added H. r²SCAN relaxed the likeliest forms, and any that were built by rule, with the charge +2 or 0 when bare and +1 or 0 with the passivant. In each charge that the bare defect or the passivated one held, it also relaxed any new form among the lowest two that another learned potential found from those forms and 32 or more distortions. For the bare and the passivated defect that search had two rounds, whose starts and forms are counted together, repeats included. The second had more and other distortions, and handed up to twice as many forms to r²SCAN. HSE06 relaxed the lowest of them, and further starts. Each charge's lowest state was then solved again with a free spin and a search for lower electronic states. A charge counts only if it stays at the defect, and its periodic images are removed by this study's own solution of Komsa and Pasquarello's model for layered dielectrics. The single points are only of the charges that HSE06 holds. So small a cell can't show a shallow level. A layer's band edges are calculated apart, in the same functional on a k-mesh, and lined up by the potential at its inner atoms. They are the bulk material's, and lack a thin layer's confinement, though a monolayer's are those of the lone sheet. A crystal's have r²SCAN's shift from spin–orbit coupling, which nothing else has, and a glass's lie in the tails of its bands. No energy has vibrations or temperature.", "known_errors": "Against 10 measured activation energies of H₂'s reaction with dangling bonds and of the H's loss, with zero-point terms, HSE06 was 0.35 eV off on average (16% of their size). That missed our marks, but beat predicting no change between like cases. The others' mean misses were: HISS 0.36 eV (17%), r²SCAN 0.39 eV (18%). At the Si and Ge of a channel, its barriers counted from H₂ in the gas were on average 0.33 eV too low (21%), and its energies to free an H atom 0.48 eV too high (18%). Some of the measured barriers count from H₂ dissolved in the oxide, which could move that first error by 0.1 eV (6%) either way. Those are all in Si, SiGe, SiC or SiO₂, and no other material's, passivant's or step's energy was checked. r²SCAN's anharmonic X–H stretches were on average 2.6% from 12 measured ones, some of them on free surfaces. That failed our check, as it did no better between like cases than predicting no change. Against 10 measured levels of dangling bonds at Si and SiC under SiO₂, HSE06 was 0.58 eV off on average (28% of the gap). That failed our check, as it did no better between like cases than predicting no change. On Si its +1/0 levels were on average 0.31 eV too low (28%), and its 0/−1 levels 0.13 eV too high (12%). On SiC those of a C adatom over a second-layer C, which may not be the measured centre, were 2.01 eV too high (62%). Against 46 measured levels of main-group defects in bulk crystals, placed in the middle of such stacks' channels, HSE06 gave a value for 43, and was 0.13 eV off on average (7% of the gap). That missed our marks, but beat predicting no change between like cases. Against 24 measured levels of transition metals placed likewise, HSE06 was 0.18 eV off on average (13% of the gap). That passed our check. Against 9 measured levels in insulators, which are less surely assigned, HSE06 gave a value for 7, and was 0.54 eV off on average (8% of the insulator's calculated gap), mostly too low. That missed our marks, but beat predicting no change between like cases. Against 36 measured valence offsets at insulators, HSE06 was 0.73 eV off on average (36% of their size), mostly too low. That missed our marks, but beat predicting no change between like cases. HSE06's isotropic hyperfine couplings were a median of 22% from 9 measured ones. That missed our marks, but beat predicting no change between like cases. A 4×4 k-mesh moved r²SCAN's formation energies of seven defects by up to 0.03 eV (about 1%) in a stack on Si that is 12 Å wide, and a Si vacancy's by 0.18 eV (about 5%) in one of 11 Å. The search for forms had one round unless the method says two, and it can miss a lower one, above all in a glass. After one round, a harder search put some charge over 0.1 eV lower in r²SCAN in 18 of 70 random defects, by 0.55 eV on average (19% of those formation energies) and up to 1.3. After two, a third round did so in 8 of 50 others, by 0.47 eV on average (23% of those formation energies) and up to 1.0. A state with fewer than two unpaired electrons had our DFT code's light search for lower electronic states, and its standard one lowered none of 180 such states. In 139 defects, VASP's r²SCAN levels on the same structures differed by 0.02 eV on average (0.8% of the first layer's HSE06 gap). In 73 cases drawn at random, a wider search from another seed found a passivated form over 0.1 eV lower in r²SCAN for 21, by up to 3.44 eV (74% of its binding energy). In 69 cases, VASP's r²SCAN binding energy on the same structures differed by 0.03 eV on average (0.5%).", "notes": ["The lone interstitial: In HSE06's charge −1 it brings the new bonds Zn59–O122, O139–Hf175, Hf158–F264, Hf159–F264 and Hf172–F264. Charge +1 is lower in part of the gap, with holes in a new bond between two of the stack's anions beside the F. At the valence edge only the ion is used, since such a glass can trap holes in that way by itself.", "Bare: No vacancy was annealed. An ionic glass can close up around an ionised one, so charge +2 may reach lower forms, which would raise its levels. In two bulk cells of amorphous IGZO, anneals gained 0.5 to 0.9 eV, though much of that may have been the glass's own ageing.", "Bare: None of the other charges that were tried gave HSE06 a deep level in that range. This cell can't show a shallow level.", "With the passivant: Other charges were tried only in r²SCAN, which gave none that HSE06 took up. This cell can't show a shallow level."], "conventions": "Edges, levels and orbitals count from each functional's own valence edge of amorphous InGaZn₄O₇, where that layer comes nearest to the bare defect, though a lone interstitial inside that layer counts from the edge at its own place. A built-in field makes that edge vary with depth, which moves any energy that changes the charge. A binding energy is what it takes to remove the passivant, and a reaction energy is negative where passivation gives energy off. An energy at an edge or at mid-gap has the Fermi level there in amorphous InGaZn₄O₇, and each defect in its lowest held charge. Atoms keep their numbers in the clean stack, added ones follow those, and z runs across the layers. Each near atom is at its periodic image nearest the defect, so a bond may cross the cell's edge. An IAO charge is an atom's charge in our DFT code's intrinsic atomic orbitals.", "band_edges_eV": {"HSE06": {"amorphous InGaZn₄O₇": {"valence": 0.0, "conduction": 2.47}, "amorphous HfO₂": {"valence": -0.02, "conduction": 5.53}}, "HISS": {"amorphous InGaZn₄O₇": {"valence": 0.0, "conduction": 3.4}, "amorphous HfO₂": {"valence": -0.05, "conduction": 6.3}}, "TASK": {"amorphous InGaZn₄O₇": {"valence": 0.0, "conduction": 2.25}, "amorphous HfO₂": {"valence": -0.2, "conduction": 5.12}}, "r²SCAN": {"amorphous InGaZn₄O₇": {"valence": 0.0, "conduction": 1.32}, "amorphous HfO₂": {"valence": -0.13, "conduction": 4.31}}}, "binding_energy_eV": {"against a free F atom": {"at the valence edge": {"HSE06": 2.6, "HISS": 2.31, "r²SCAN": 3.81}, "at mid-gap": {"HSE06": 3.84, "HISS": 4.01, "r²SCAN": 4.48}, "at the conduction edge": {"HSE06": 5.07, "HISS": 5.71, "r²SCAN": 5.14}}, "against interstitial F, as found at one place 4.1 Å into the amorphous HfO₂": {"at the valence edge, with that as the fluoride ion": {"HSE06": 1.2, "r²SCAN": 1.21}, "at mid-gap, with that as the fluoride ion": {"HSE06": 1.2, "r²SCAN": 1.21}, "at the conduction edge, with that as the fluoride ion": {"HSE06": 1.2, "r²SCAN": 1.21}, "at mid-gap, with that in its lowest charge, which in HSE06 is +1": {"HSE06": 0.61, "r²SCAN": 1.21}}}, "reaction_energy_at_mid-gap_eV": {"exchanging atoms with F₂ molecules": {"HSE06": -3.06, "HISS": -3.36, "r²SCAN": -3.62}, "from HF, giving off 1/2 H₂": {"HSE06": -0.16, "HISS": -0.32, "r²SCAN": -0.8}}, "effect on the gap of amorphous InGaZn₄O₇": {"bare, it has the charge +2 across the gap, as a fixed charge or an ionised donor; with the passivant, it has the charge +1 across the gap, as a fixed charge or an ionised donor": ["HSE06", "HISS", "r²SCAN"]}, "lowest_held_charges_as_the_Fermi_level_rises_through_that_gap": {"bare": {"HSE06": ["+2"], "HISS": ["+2"], "TASK": ["+2"], "r²SCAN": ["+2"]}, "passivated": {"HSE06": ["+1"], "HISS": ["+1"], "r²SCAN": ["+1"]}}, "charge_transition_levels_eV": {"bare": "No deep level was found.", "passivated": "No deep level was found."}, "agreement_of_the_functionals": {"spread_of_the_binding_energy_at_mid-gap": "0.64 eV, or 17% of HSE06's binding energy", "all_give_the_reaction_with_the_elements_one_sign": true, "all_give_one_effect_on_the_gap": true}, "bare_at_mid-gap_in_HSE06": [{"charge": "+2", "net_spin_moment_mu_B": 0, "atoms": [{"atom": "Hf180", "bonds_angstrom": {"O141": 1.988, "O259": 2.068, "O119": 2.087, "O253": 2.122, "O88": 2.13, "O214": 2.141}, "iao_charge": 1.49, "iao_charge_in_the_clean_stack": 1.44}, {"atom": "Zn42", "bonds_angstrom": {"O198": 1.854, "O259": 1.964, "O193": 1.989}, "bond_angles_degrees": [86.5, 129.3, 136.8], "iao_charge": 1.45, "iao_charge_in_the_clean_stack": 1.48}, {"atom": "Hf148", "bonds_angstrom": {"O263": 2.017, "O209": 2.051, "O214": 2.065, "O226": 2.144, "O197": 2.18, "O207": 2.193}, "iao_charge": 1.5, "iao_charge_in_the_clean_stack": 1.52}, {"atom": "Hf166", "bonds_angstrom": {"O232": 1.927, "O211": 2.073, "O114": 2.116, "O112": 2.144, "O207": 2.198, "O135": 2.265}, "iao_charge": 1.56, "iao_charge_in_the_clean_stack": 1.56}, {"atom": "O214", "bonds_angstrom": {"Hf148": 2.065, "Hf180": 2.141, "Hf160": 2.337}, "bond_angles_degrees": [95.7, 117.1, 135.8], "iao_charge": -0.83, "iao_charge_in_the_clean_stack": -0.82}], "distances_across_the_defect_angstrom": {"Hf180–Zn42": 3.46, "Hf180–Hf148": 3.59, "Zn42–Hf148": 4.21}, "new_bonds_angstrom": {"Ga3–O67": 2.11, "Hf180–O214": 2.14}, "broken_bonds_angstrom": {"Hf166–O214": 2.94}, "largest_move_of_a_host_atom_angstrom": {"within 5 Å": 0.71, "beyond": 0.23}, "included_correction_for_periodic_images_eV": 0.17}], "passivated_in_HSE06": [{"charge": "+1", "net_spin_moment_mu_B": 0, "atoms": [{"atom": "F264", "bonds_angstrom": {"Hf180": 2.063, "Hf148": 2.166}, "bond_angles_degrees": [120.0], "iao_charge": -0.52}], "new_bonds_angstrom": {"Ga3–O67": 2.17, "Hf148–F264": 2.17, "Hf180–F264": 2.06}, "largest_move_of_a_host_atom_angstrom": {"within 5 Å": 0.34, "beyond": 0.15}, "included_correction_for_periodic_images_eV": 0.04, "near_atoms_angstrom": {"F264": [0.0, 0.0, 0.0], "Hf180": [-0.5, -1.54, -1.28], "Hf148": [1.25, 1.62, -0.7], "Zn42": [-1.69, -0.37, 1.52], "O197": [2.34, 0.31, 0.75], "O259": [-1.42, -2.08, 0.53], "O253": [-2.12, -0.21, -1.48], "O209": [-0.68, 2.36, -0.99], "Zn51": [1.15, 0.52, 2.4], "O214": [1.63, 0.23, -2.18], "O226": [0.79, 2.32, 1.33], "O193": [-0.15, -0.84, 2.73], "O141": [1.22, -2.5, -1.42], "O198": [-2.51, 1.29, 1.36], "Zn61": [0.06, -2.63, 1.85], "Zn38": [-1.05, 2.42, 2.0], "Zn58": [2.97, -1.55, 0.96]}}], "charges_tried_and_not_held_with_the_passivant": {"r²SCAN": {"0": "an electron lay in the stack's own empty states, wholly or in part"}}, "run_times": ["r²SCAN relaxation in our DFT code, 34 runs (262 to 264 atoms): 108 to 1,215 s each on 16 vCPUs (AMD EPYC, Intel Xeon).", "search of the defect's forms with the learned potential PET-MAD, 6 runs (262 to 264 atoms): 205 to 1,190 s each on 16 vCPUs (AMD EPYC).", "r²SCAN single point with a search for lower states in our DFT code, 8 runs (262 to 264 atoms): 173 to 281 s each on 32 vCPUs (AMD EPYC).", "r²SCAN rough single points on the proposed forms in our DFT code, 10 runs (262 to 264 atoms): 79 to 342 s each on 16 vCPUs (AMD EPYC).", "relaxations with a learned potential, and not DFT, 10 runs (262 to 264 atoms): 5 to 22 s each on one shared H100.", "HSE06 relaxation in our DFT code, 5 runs (263 to 264 atoms): 24 to 52 s each on one H200.", "HSE06 single point with a search for lower states in our DFT code (263 atoms): 1,211 s on 32 vCPUs (AMD EPYC).", "HSE06 relaxation in our DFT code, 3 runs (262 to 264 atoms): 422 to 920 s each on 32 vCPUs (AMD EPYC).", "HSE06 single point with a search for lower states in our DFT code (262 atoms): 64 s on one H100.", "HISS single point with a search for lower states in our DFT code (262 atoms): 86 s on one H100.", "HISS single point with a search for lower states in our DFT code (263 atoms): 1,617 s on 32 vCPUs (AMD EPYC).", "TASK single point with a search for lower states in our DFT code, 2 runs (262 to 263 atoms): 174 to 183 s each on 32 vCPUs (AMD EPYC).", "HSE06 single point with a search for lower states in our DFT code, 4 runs (263 to 264 atoms): 58 to 63 s each on one H200.", "HISS single point with a search for lower states in our DFT code (263 atoms): 84 s on one H200."]}